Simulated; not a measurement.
{"material": "amorphous Si₆₂Ca₃₈ oxynitride with 18% N", "nominal_atomic_percent": {"Ca": 15.28, "N": 10.76, "O": 49.02, "Si": 24.94}, "how_its_cells_were_made": "The learned potential PET-MAD-S 1.6 cooled 6 melts of about 99 atoms (starting temperature 3600 to 4100 K) at 80 to 90 K/ps, with its pressure corrected to DFT's, to 45% of their starting temperature, and then to 300 K in a few ps. VASP, in r²SCAN+rVV10 without spin, then relaxed each glass's atoms and volume at 0 K. Springs kept the hot anions from pairing. So fast a quench leaves more disorder than a real glass has, and the composition may really crystallise or unmix.", "cell": "Number 3 of 6. One cell's values scatter about the glass's.", "atoms_in_the_cell": {"Ca": 15, "N": 10, "O": 48, "Si": 24}, "structure": {"method": "A learned potential's quench, last relaxed in r²SCAN+rVV10 by our DFT code.", "cubic_cell_side_angstrom": 10.885, "positions_angstrom": {"Ca": [[0.75, 10.6, 3.57], [8.16, 5.51, 1.79], [6.05, 9.95, 5.31], [4.99, 2.87, 0.75], [1.29, 0.03, 9.28], [0.08, 7.98, 0.9], [3.57, 2.21, 8.62], [0.89, 3.73, 4.68], [2.35, 5.25, 1.14], [8.42, 5.01, 8.49], [6.67, 7.8, 8.78], [5.71, 2.31, 4.3], [9.61, 8.63, 7.18], [1.85, 6.17, 8.18], [5.65, 10.28, 1.0]], "N": [[2.18, 3.96, 6.94], [3.31, 0.14, 7.53], [8.33, 1.04, 2.52], [3.74, 7.09, 3.22], [10.88, 4.58, 8.68], [4.98, 3.12, 6.62], [4.12, 0.42, 4.79], [10.55, 2.67, 2.87], [5.89, 7.52, 4.99], [2.37, 0.77, 2.53]], "O": [[6.82, 1.39, 0.17], [9.89, 0.93, 4.87], [4.2, 5.55, 7.55], [9.23, 5.66, 10.59], [10.58, 10.72, 7.26], [6.79, 1.24, 6.07], [6.86, 9.72, 3.03], [8.15, 9.82, 0.76], [0.31, 4.2, 0.66], [5.49, 9.21, 7.46], [3.49, 9.16, 9.34], [10.7, 2.57, 6.75], [2.29, 9.47, 5.44], [0.84, 1.64, 0.58], [10.55, 9.88, 10.54], [3.84, 6.53, 9.77], [4.28, 4.0, 9.82], [8.28, 0.17, 9.32], [9.23, 2.51, 0.43], [3.36, 1.13, 10.79], [0.96, 6.37, 10.47], [9.75, 6.98, 2.68], [7.05, 3.42, 1.74], [1.36, 2.14, 8.77], [1.48, 0.97, 5.58], [9.58, 9.54, 3.01], [4.09, 9.62, 2.56], [7.84, 6.86, 7.02], [5.5, 0.12, 9.3], [5.53, 8.37, 10.71], [8.7, 8.53, 9.28], [2.18, 6.83, 5.51], [6.25, 6.51, 2.29], [0.04, 8.38, 4.88], [8.24, 2.99, 4.33], [8.5, 8.03, 4.91], [5.08, 1.18, 2.42], [0.89, 8.04, 7.34], [7.58, 5.45, 4.72], [9.98, 4.78, 5.49], [1.74, 5.34, 3.34], [1.48, 8.65, 2.63], [6.34, 5.62, 9.22], [3.82, 4.91, 4.94], [2.92, 3.19, 1.45], [3.01, 7.99, 0.77], [7.73, 3.72, 6.71], [6.81, 2.3, 8.58]], "Si": [[4.03, 8.02, 10.39], [9.71, 8.07, 3.83], [10.69, 2.73, 1.2], [4.45, 10.08, 8.29], [7.87, 2.14, 1.25], [8.99, 9.82, 10.19], [5.44, 7.09, 3.49], [8.51, 4.25, 5.34], [6.9, 0.96, 9.45], [8.21, 10.22, 2.38], [0.84, 3.35, 7.85], [2.41, 1.67, 1.12], [4.79, 5.33, 9.09], [1.38, 8.2, 5.83], [2.9, 0.09, 5.91], [6.52, 2.55, 6.96], [9.3, 1.92, 3.66], [10.74, 5.17, 10.26], [10.84, 1.03, 6.26], [3.79, 4.3, 6.51], [7.38, 6.91, 5.47], [3.84, 0.36, 3.13], [3.02, 8.4, 2.36], [2.84, 6.04, 4.24]]}}, "density": {"method": "The volume that VASP's r²SCAN+rVV10 gave after the learned potential's quench.", "known_error": "It was 4% from the measured density (root mean square) in 45 oxide glasses and dense films.", "g_per_cm3": 2.81}, "thermal_conductivity": {"method": "Calculated by the harmonic theory of Allen and Feldman, in r²SCAN+rVV10 without spin, by our plane-wave PAW DFT code. That relaxed the cell's atoms again at its volume, to 0.003 eV/Å, and found its force constants by perturbation theory, at 500 eV and Γ. They were interpolated to 4×4×4 wavevectors, with the long-ranged forces of the Born charges. A mode's diffusivity sums its couplings to the others by the heat flux, and we gave that sum's delta function a Gaussian's standard deviation of 1.4 meV, which is four spacings of the lower half of the modes. The modes have Bose–Einstein statistics, and the structure is frozen at every temperature. Anharmonicity, the long free paths of sound waves, any electrons' heat and a film's interfaces are left out.", "known_error": "It usually reads low, and it failed its check on films. For about 55 bulk oxide glasses at room temperature, it gave a median 0.8 of the measured value, and 0.65 to 1.1 for eight in ten. About a quarter of those were measured as diffusivities, which we multiplied by our own heat capacities. For 19 oxide and nitride films the median was 0.8 too, but that range was 0.5 to 1.6, and it predicted the changes between one laboratory's films no better than assuming none. In–Zn and In–Ga–Zn oxides read 0.45 to 0.75, and no oxide of Hf or Zr could be checked. Other temperatures are nearly unchecked, and the cold values can be much lower still, as Si₃N₄'s was at 100 K.", "at_300_k_w_per_m_k": 0.948, "along_x_y_and_z_at_300_k_w_per_m_k": [0.939, 0.923, 0.982], "by_temperature_w_per_m_k": {"100 K": 0.488, "150 K": 0.673, "200 K": 0.798, "250 K": 0.885, "300 K": 0.948, "400 K": 1.03, "500 K": 1.08, "600 K": 1.11}}, "dielectric_response": {"method": "Perturbation theory in r²SCAN+rVV10 by our DFT code, on a shifted 2×2×2 mesh, with the ions' part from the harmonic modes at Γ. One soft mode can dominate that part in a cell.", "known_error": "These weren't themselves checked against measurements. In 356 oxide cells both constants were a median 2% above those of a method in VASP, whose static constant erred by about 25% against measured oxides. That one was 1.6 to 1.8 times too high for five of nine films with much La or Zr, and only 0.4 to 0.6 of the four highest measured constants, those of Nb₂O₅, SrTa₂O₆, LaLuO₃ and a bismuth borate.", "electronic_dielectric_constant": 2.86, "static_dielectric_constant": 8.89, "mean_born_charges_e": {"Ca": 2.37, "N": -2.15, "O": -1.84, "Si": 3.09}}, "run_times": ["r²SCAN+rVV10 relaxation, perturbation theory with a field and Allen–Feldman sums in our DFT code (97 atoms): 425 s on 16 vCPUs (AMD EPYC)."]}